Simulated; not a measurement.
{"formula": "Zn3Cr3O8", "space_group": "R-3m", "property": "Bader charges", "method": {"name": "r²SCAN+U (U = 1 eV on Cr), with Bader's analysis of the density", "program": "our DFT code", "known_error": "In our tests on over 100 crystals, our DFT code's and VASP's mean charges of an element differed by 0.01 e in the median, and by about 0.3 e at most, in perchlorates, where our DFT code's match a calculation with all the electrons."}, "notes": ["A Bader charge is not an oxidation state: in a salt it's usually smaller, and in an alloy it also counts how the atoms share the space.", "Our own script averages the atoms' charges, and gives any maximum of the density on a bond between two like atoms of a non-metal or metalloid to those atoms.", "Electrons between the atoms, as in an electride, count as an atom's unless the density has a maximum there.", "The remaining notes are on the crystal's structure and ground state.", "r²SCAN+U can choose the wrong magnetic order, or give one to a crystal that really has none."], "caution": "The crystal's structure or ground state is in some doubt; see the notes after the results.", "values": {"mean_charges_e": {"Zn": 1.36, "Cr": 1.93, "O": -1.23}, "mean_basin_volumes_Å3": {"Zn": 9.9, "Cr": 7.3, "O": 11.7}}, "structure": {"cell": {"a": 5.9, "c": 14.433}, "sites": [["Zn", "3a", 0, 0, 0], ["Zn", "6c", 0, 0, 0.3778], ["Cr", "9d", 0.5, 0, 0.5], ["O", "6c", 0, 0, 0.2399], ["O", "18h", 0.1543, 0.8457, 0.093]], "relaxed_in": "r²SCAN+U (U = 1 eV on Cr)", "starting_structure": "a calculated one from the Alexandria database"}, "ground_state": {"method": "r²SCAN+U", "program": "our DFT code", "energy_above_hull_meV_per_atom": 28, "magnetic_order": "ferromagnetic"}, "notes_on_the_results": {"notes": ["The remaining notes are on the crystal's structure and ground state.", "The crystal comes out as a metal with its U, which suits insulators: a U favours moments, and an order of charges or orbitals that would open a gap can be missed."]}, "run_times": {"this_property": ["Our DFT code, r²SCAN+U single point with Bader charges (14 atoms, 784 k-points, spin-polarised): 30 s on 16 vCPUs (AMD EPYC)."]}}